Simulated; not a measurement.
{"formula": "SrCoO3", "space_group": "C2/c", "property": "refractive index and optical absorption", "method": {"name": "r²SCAN+U by independent particles, moved to HSE06's gap, without excitons, local fields, phonons or spin–orbit coupling", "program": "dft", "known_error": "We have no test on magnets, and in our tests on 54 other crystals with direct gaps over 1.2 eV, it missed the refractive index measured below the gap by 3% on average."}, "notes": ["In a magnet one shift for all transitions is crude, and those within an ion's own shell, which colour many such crystals, are missing.", "The onsets share the error of HSE06's gap. In our tests on 44 magnetic insulators of 3d metals, HSE06 missed the measured gap, mostly an edge of absorption, by 0.7 eV on average, and was usually too wide.", "The remaining notes are on the crystal's structure and ground state.", "In our tests on oxides, the gap in r²SCAN with a U missed measured ones by 0.5 eV on average, and was about as often too wide as too narrow.", "r²SCAN+U can choose the wrong magnetic order, or give one to a crystal that really has none."], "structure": {"cell": {"a": 5.441, "b": 9.309, "c": 4.824, "beta": 98.29}, "sites": [["Sr", "4e", 0, 0.3333, 0.25], ["Co", "4a", 0, 0, 0], ["O", "4e", 0, 0.8463, 0.25], ["O", "8f", 0.2304, 0.0764, 0.3001]], "relaxed_in": "r²SCAN+U (U = 2.3 eV on Co)", "starting_structure": "a calculated one from the Alexandria database"}, "values": {"refractive_index_at_long_wavelengths": 2.34, "electronic_permittivity": 5.49, "refractive_index_at_589_nm": 2.52, "refractive_index_at_589_nm_by_polarisation": {"at 19° from a": 2.37, "along b": 2.42, "at 11° from c": 2.76}, "birefringence_at_long_wavelengths": 0.318, "birefringence_at_589_nm": 0.391, "abbe_number": 8.9, "onset_of_direct_absorption_at_1_per_μm_eV": 3.02, "onset_above_band_gap_eV": 0.1, "onset_of_direct_absorption_at_10_per_μm_eV": 3.27, "direct_absorption_at_589_nm_per_μm": 0, "efficiency_of_an_ideal_solar_cell_0.5_μm_thick_by_direct_absorption_percent": 4.4}, "ground_state": {"method": "r²SCAN+U", "program": "dft", "energy_above_hull_meV_per_atom": 7, "magnetic_order": "antiferromagnetic"}, "notes_on_the_results": {"notes": ["Every transition is moved up by 1.15 eV, which makes the least direct gap 2.93 eV, as in HSE06. That is also its band gap, to within 0.02 eV.", "The transition across r²SCAN+U's least direct gap is forbidden or nearly so: its Kane energy 2|p|²/m is under 0.01 eV. The first transition at that point whose mean Kane energy is 1 eV or more lies 1.50 eV higher.", "Some polarisation reaches 1 per μm at 3.00 eV, and at 3.09 eV all of them do, a spread of 0.09 eV. The first polarisation lies along b and the last perpendicular to the ab plane, 90° apart.", "Up to 10 eV, the mean ε₂, smoothed by 0.1 eV, has peaks of 9.7 at 4.6 eV and 2.2 at 8.3 eV.", "Sunlight (AM1.5G) offers 2.3 mA/cm² above the band gap of 2.92 eV, of which a film 500 nm thick on a mirror, with no reflection at its front, absorbs 1.8. With only the radiative loss of a perfect absorber with that gap, a film's efficiency would be 4.4%."]}, "run_times": {"this_property": ["HSE06 single point with band energies (20 atoms, 45 k-points, bands at 7 k-points, spin-polarised): 79 s on 16 vCPUs (AMD EPYC).", "r²SCAN+U single point with independent-particle optics (20 atoms, 168 k-points, 84-point k-mesh for the optics, 185 bands, k·p interpolation between the k-points, spin-polarised): 2.0 min on 16 vCPUs (AMD EPYC).", "r²SCAN+U single point with independent-particle optics (20 atoms, 168 k-points, 1 k-point for the optics, 68 empty bands, spin-polarised): 60 s on 16 vCPUs (AMD EPYC).", "Together these used 70 vCPU-minutes."]}}